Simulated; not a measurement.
{"what": "The passage of one Hf atom through monolayer 1H-WSe₂ with no defect.", "series": ["Metals through monolayer 1H-WSe₂ with no defect (the metal changes)", "Hf through openings in monolayer 1H-WSe₂ (the opening changes)", "Hf through sheets with no defect (the sheet changes)"], "method": "Plane-wave PAW DFT in our DFT code, with a smooth cutoff about 450 eV, Gaussian smearing of 0.01 eV, a dipole correction and a search for lower electronic states at each minimum and top. Structures, and every value that names no other method, are from r²SCAN+rVV10 on Γ alone, at its own lattice constant. The values of HSE06+rVV10, rev-vdW-DF2, RPBE are single points at those structures, and not their own minima or saddles. HSE06's rVV10 has our DFT code's own fitted damping. RPBE has no dispersion. Each value under energies includes the change that r²SCAN+rVV10 gave on a Γ-centred 3×3 k-mesh. The periodic cell is neutral, with one guest, and the sheet free-standing, with no substrate, metal film or field. Energies are static, with no zero-point or thermal terms, and with collinear spin and no spin–orbit coupling.", "search": "The learned potential PET-MAD-S 1.6 proposed the structures: it dropped the atom on up to ten spots of each face (or of one, where they're alike) and put it at 16 random places in the sheet, all within 2.5 Å of the cell's middle, and relaxed 8 ways through, of which 3 had their minima relaxed in DFT. The minima and tops given here were then relaxed in r²SCAN+rVV10, with every atom free and the cell fixed, the tops by a climbing elastic band. The atom was also dropped on any of the usual sites that those lacked in r²SCAN+rVV10 itself. The path is the lowest over all those hops, which may be joined through copies by symmetry. Hops that looked far lower than the highest weren't climbed. No search was made for a path on which one of the sheet's atoms goes on in the guest's place, so a lower route may exist.", "lab_check": "The barriers are unchecked, as we found no measured one for a metal's passage through a known opening. Against related measurements, mostly on supported sheets or bulk crystals, r²SCAN+rVV10 missed two of our marks. Taking a top under the free atom's energy plus 0.3 eV as passable, it gave 4 of 5 reported outcomes (3 of them inferred with DFT's help), but not the only one that was blocked, Au at bilayer silica. For K on graphene it gave a binding 46% (0.46 eV) stronger, and a height just over 7% lower, than those on graphite, against marks of 25% and 7%. It met our marks on 6 bond lengths in graphene's holes (1.2% off on average; 4 are EXAFS fits of N-doped carbon powders) and on adatoms' sites and magnetism (5 of 6 right, but not Co's site).", "known_errors": "The search can miss a lower path or minimum. A second one, with other random starts and twice the effort, moved 5 of 58 random cases' barriers by over 0.1 eV: one down by 0.4 eV (53%), and four up by 8 to 14%. Another learned potential led DFT to a barrier over 0.1 eV lower in 2 of 27 (by 4 to 5%), and to such a deeper minimum in 1 of 28 (by 7% of its binding). Cells about twice as large moved 10 barriers by 0.05 eV on average (1.5% of their mean, but 45% of the smallest), and their binding energies by up to 7%, though the cases that depend most on the k-mesh weren't among them. In 4 cases VASP, on the same structures, differed by up to 0.02 eV in the barrier (at most 8%) and up to 0.13 eV in the binding energy (29% of that one).", "definitions": "A minimum counts if the guest has pulled none of the sheet's atoms from its place, or else only where no other was found. A landing is the lowest such one that an atom dropped from that side relaxed into, which can lie within the sheet, or at which the proposed paths stopped at over 2.2 Å from the middle on that side, if the way from there has the same top. A barrier is the path's top over that landing, so it leaves out the energy to get away again afterwards. The binding energy is the free atom's and the empty sheet's, less that of the deepest minimum that counts, which needn't lie on the path. A height is over the sheet's middle plane, as that lies about the atom. The solid metal is hcp Hf.", "empty_sheet": {"cell": "W27Se54", "unstrained_lattice_constant_A": 3.299, "faces_are_alike": true, "widest_straight_channel_radius_to_the_nuclei_A": 1.9, "cell_moment_muB": {"r²SCAN+rVV10": 0.0, "HSE06+rVV10": 0.0, "rev-vdW-DF2": 0.0, "RPBE": 0.0}, "highest_filled_and_lowest_empty_level_from_the_upper_vacuum_eV": {"r²SCAN+rVV10": [-5.34, -3.64], "HSE06+rVV10": [-5.56, -3.5]}}, "free_atom_moment_muB": {"r²SCAN+rVV10": 2.0, "HSE06+rVV10": 2.0, "rev-vdW-DF2": 2.0, "RPBE": 2.0}, "outcome": "A trap lies on the path, out of which the atom has to climb about 3.0 eV in r²SCAN+rVV10, more than the barrier from above. The highest hop stays outside the sheet, on one face, so the crossing itself is easier than the barrier. In r²SCAN+rVV10 the cell's moment is 4 μB at the upper landing and 2 at the top, so the barrier assumes that the spin changes freely on the way. In its deepest minimum the guest has taken the site of one W, which it has pushed 1.9 Å away. That minimum still counts, as that atom keeps at least half of its bonds.", "energies": {"barrier_from_above_eV": {"r²SCAN+rVV10": 0.42, "HSE06+rVV10": 0.37, "rev-vdW-DF2": 0.35, "RPBE": 0.4}, "binding_energy_eV": {"r²SCAN+rVV10": 2.81, "HSE06+rVV10": 3.15, "rev-vdW-DF2": 2.41, "RPBE": 1.35}, "top_over_the_free_atom_eV": {"r²SCAN+rVV10": -1.35, "HSE06+rVV10": -1.28, "rev-vdW-DF2": -1.3, "RPBE": -0.58}, "top_over_the_deepest_minimum_eV": {"r²SCAN+rVV10": 1.46, "HSE06+rVV10": 1.87, "rev-vdW-DF2": 1.11, "RPBE": 0.77}, "deepest_minimum_over_the_solid_metal_eV": {"r²SCAN+rVV10": 3.87}, "top_over_the_solid_metal_eV": {"r²SCAN+rVV10": 5.33}}, "agreement": {"barrier_from_above": "The 4 functionals span 0.07 eV (17% of r²SCAN+rVV10's value), and agree on the sign.", "binding_energy": "The 4 functionals span 1.80 eV (64% of r²SCAN+rVV10's value), and agree on the sign.", "top_over_the_free_atom": "The 4 functionals span 0.77 eV (57% of r²SCAN+rVV10's value), and agree on the sign."}, "landing_from_above": {"height_A": 3.35, "nearest_neighbours_A": {"Se": [2.56, 2.58, 2.62], "W": [3.35]}, "guest_hirshfeld_moment_muB": 2.14, "guest_bader_charge_e": 0.93, "largest_move_of_a_sheet_atom_A": 0.14, "cell_moment_muB": {"r²SCAN+rVV10": 4.0, "HSE06+rVV10": 4.0, "rev-vdW-DF2": 2.0, "RPBE": 2.0}, "highest_filled_and_lowest_empty_level_from_the_upper_vacuum_eV": {"r²SCAN+rVV10": [-3.86, -3.55], "HSE06+rVV10": [-3.98, -3.4]}}, "deepest_minimum": {"height_A": 0.0, "nearest_neighbours_A": {"Se": [2.5, 2.5, 2.88, 2.88, 2.88, 2.88], "W": [2.51, 2.94, 2.94, 3.4, 3.4]}, "guest_hirshfeld_moment_muB": 0.0, "guest_bader_charge_e": 1.63, "sheet_bonds_opened": ["Se–W from 2.53 to 4.57 Å", "Se–W from 2.53 to 4.57 Å"], "sheet_bonds_made": ["Se–W from 4.16 to 2.55 Å", "Se–W from 4.16 to 2.54 Å"], "largest_move_of_a_sheet_atom_A": 1.89, "cell_moment_muB": {"r²SCAN+rVV10": 0.0, "HSE06+rVV10": 0.0, "rev-vdW-DF2": 0.0, "RPBE": 0.0}, "highest_filled_and_lowest_empty_level_from_the_upper_vacuum_eV": {"r²SCAN+rVV10": [-4.97, -3.9], "HSE06+rVV10": [-5.3, -3.77]}}, "top_of_the_path": {"height_A": 3.08, "nearest_neighbours_A": {"Se": [2.48, 2.52, 2.6], "W": [3.07]}, "guest_hirshfeld_moment_muB": 1.36, "guest_bader_charge_e": 1.11, "largest_move_of_a_sheet_atom_A": 0.42, "cell_moment_muB": {"r²SCAN+rVV10": 2.0, "HSE06+rVV10": 2.0, "rev-vdW-DF2": 2.0, "RPBE": 2.0}, "highest_filled_and_lowest_empty_level_from_the_upper_vacuum_eV": {"r²SCAN+rVV10": [-4.05, -3.67], "HSE06+rVV10": [-4.2, -3.47]}, "energy_of_bending_the_sheet_alone_eV": 1.07}, "lower_minimum_with_an_atom_of_the_sheet_out_of_its_place": {"under_the_deepest_that_counts_eV": 1.45, "height_A": 2.24, "from_the_axis_A": 1.21, "nearest_neighbours_A": {"Se": [2.37, 2.72, 2.72], "W": [2.82, 2.82, 3.28]}, "sheet_bonds_opened": ["Se–W from 2.53 to 4.35 Å", "Se–W from 2.53 to 4.80 Å", "Se–W from 2.53 to 4.80 Å"]}, "path": {"about": "From above to below, in r²SCAN+rVV10, without the finer mesh. Energies count from the landing from above, and the images' include the smearing's entropy.", "steps": [{"minimum_eV": 0.0, "height_A": 3.35, "nearest_neighbours_A": {"Se": [2.56, 2.58, 2.62], "W": [3.35]}}, {"hop": "climbed", "top_eV": 0.41, "images_height_A": [3.35, 3.08, 2.61, 2.3, 2.2, 2.24], "images_eV": [0.0, 0.41, 0.15, -0.32, -2.09, -2.56], "images_cell_moment_muB": [4.0, 2.0, 0.0, 0.0, 0.0, 0.0]}, {"minimum_eV": -2.56, "height_A": 2.24, "nearest_neighbours_A": {"Se": [2.37, 2.72, 2.72], "W": [2.82, 2.82, 3.28]}}, {"hop": "climbed", "top_eV": 0.01, "images_height_A": [2.24, 2.09, 1.7, 1.27, 1.16, 1.07, 0.62, 0.0, 0.0], "images_eV": [-2.56, -2.25, -1.42, -0.58, -0.31, 0.01, -0.26, -1.1, -1.11], "images_cell_moment_muB": [0, 0, 0, 0, 0, 0, 0, 0, 0]}, {"minimum_eV": -1.11, "height_A": 0.0, "nearest_neighbours_A": {"Se": [2.5, 2.5, 2.88, 2.88, 2.88, 2.88], "W": [2.51, 2.94, 2.94, 3.4, 3.4]}}, {"hop": "climbed", "top_eV": 0.01, "images_height_A": [0.0, 0.0, -0.65, -1.07, -1.15, -1.29, -1.38, -2.09, -2.24], "images_eV": [-1.11, -1.11, -0.22, 0.01, -0.2, -0.55, -1.13, -2.26, -2.56], "images_cell_moment_muB": [0, 0, 0, 0, 0, 0, 0, 0, 0]}, {"minimum_eV": -2.56, "height_A": -2.24, "nearest_neighbours_A": {"Se": [2.37, 2.72, 2.72], "W": [2.82, 2.82, 3.29]}}, {"hop": "climbed", "top_eV": 0.41, "images_height_A": [-2.24, -2.24, -2.24, -2.24, -2.44, -2.61, -3.08, -3.35], "images_eV": [-2.56, -2.37, -2.52, -1.79, 0.05, 0.15, 0.41, 0.0], "images_cell_moment_muB": [0.0, 0.0, 0.0, 0.0, 0.0, 0.0, 2.0, 4.0], "its_dips_relaxed": [{"minimum_eV": -2.56, "height_A": -2.24, "nearest_neighbours_A": {"Se": [2.37, 2.72, 2.72], "W": [2.82, 2.82, 3.29]}}]}, {"minimum_eV": 0.0, "height_A": -3.35, "nearest_neighbours_A": {"Se": [2.56, 2.58, 2.62], "W": [3.35]}}]}, "structures": {"about": "Cartesian positions in Å, from r²SCAN+rVV10, of the guest and of 24 of the sheet's atoms about its way.", "cell": [[14.846, 8.572, 0.0], [-14.846, 8.572, 0.0], [0.0, 0.0, 17.0]], "empty": ["W 3.30 1.90 0.00", "W 0.00 1.90 0.00", "Se 1.65 0.95 1.67", "Se 1.65 0.95 -1.67", "Se 0.00 3.81 1.67", "Se 0.00 3.81 -1.67", "W -3.30 -3.81 0.00", "Se -1.65 -4.76 1.67", "Se -1.65 -4.76 -1.67", "W 0.00 -3.81 0.00", "W -1.65 -0.95 0.00", "Se 0.00 -1.90 1.67", "Se 0.00 -1.90 -1.67", "W 1.65 -0.95 0.00", "Se 3.30 -1.90 1.67", "Se 3.30 -1.90 -1.67", "W -4.95 -0.95 0.00", "Se -3.30 -1.90 1.67", "Se -3.30 -1.90 -1.67", "Se -4.95 0.95 1.67", "Se -4.95 0.95 -1.67", "W -3.30 1.90 0.00", "Se -1.65 0.95 1.67", "Se -1.65 0.95 -1.67"], "landing_from_above": ["Hf -1.63 -1.01 3.40", "W 3.30 1.90 0.00", "W 0.03 1.90 0.01", "Se 1.67 0.96 1.68", "Se 1.65 0.96 -1.67", "Se 0.01 3.82 1.67", "Se 0.00 3.80 -1.66", "W -3.29 -3.82 0.02", "Se -1.65 -4.77 1.69", "Se -1.65 -4.76 -1.66", "W 0.00 -3.82 0.02", "W -1.64 -0.98 0.05", "Se 0.10 -1.95 1.76", "Se 0.00 -1.90 -1.63", "W 1.67 -0.94 0.00", "Se 3.32 -1.90 1.67", "Se 3.30 -1.90 -1.67", "W -4.97 -0.92 -0.01", "Se -3.38 -1.93 1.74", "Se -3.29 -1.89 -1.63", "Se -4.97 0.96 1.68", "Se -4.96 0.96 -1.68", "W -3.34 1.90 0.00", "Se -1.66 0.99 1.71", "Se -1.65 0.93 -1.62"], "deepest_minimum": ["Hf 1.11 -1.26 0.00", "W 3.28 2.44 0.00", "W -0.09 1.92 0.00", "Se 1.64 1.05 1.64", "Se 1.64 1.05 -1.64", "Se -0.01 3.83 1.66", "Se -0.01 3.83 -1.66", "W -3.38 -3.86 0.00", "Se -1.76 -4.85 1.68", "Se -1.76 -4.85 -1.68", "W -0.14 -3.92 0.00", "W -1.82 -1.02 0.00", "Se -0.32 -2.09 1.87", "Se -0.32 -2.09 -1.87", "W 3.29 -0.01 0.00", "Se 3.37 -1.96 1.64", "Se 3.37 -1.96 -1.64", "W -5.03 -0.99 0.00", "Se -3.43 -1.96 1.68", "Se -3.43 -1.96 -1.68", "Se -4.96 0.91 1.67", "Se -4.96 0.91 -1.67", "W -3.32 1.87 0.00", "Se -1.70 0.91 1.66", "Se -1.70 0.91 -1.66"], "top_of_the_path": ["Hf -1.63 -1.19 3.22", "W 3.32 1.91 -0.02", "W 0.08 1.89 0.02", "Se 1.72 0.98 1.70", "Se 1.67 0.97 -1.69", "Se 0.02 3.81 1.67", "Se -0.01 3.78 -1.66", "W -3.29 -3.80 0.05", "Se -1.66 -4.77 1.74", "Se -1.64 -4.73 -1.61", "W 0.01 -3.82 0.10", "W -1.76 -1.02 0.16", "Se 0.33 -1.98 1.92", "Se -0.05 -1.87 -1.51", "W 1.73 -0.88 0.00", "Se 3.37 -1.89 1.65", "Se 3.30 -1.90 -1.69", "W -5.01 -0.91 -0.02", "Se -3.54 -1.94 1.76", "Se -3.31 -1.90 -1.62", "Se -5.00 0.97 1.68", "Se -4.94 0.97 -1.69", "W -3.33 1.88 0.03", "Se -1.65 0.99 1.79", "Se -1.63 0.87 -1.55"]}, "run_times": ["relaxation with r²SCAN+rVV10 in our DFT code (3 atoms): 8 s on 8 vCPUs (AMD EPYC).", "starting structures, relaxed by the learned potential PET-MAD-S 1.6 (81 atoms): 38 s on 4 vCPUs (AMD EPYC).", "r²SCAN+rVV10 relaxations in our DFT code, with searches for lower electronic states, 15 runs (81 to 82 atoms): 138 to 1,721 s each on 16 vCPUs (AMD EPYC).", "a search for resting places and paths, by the learned potential PET-MAD-S 1.6 (82 atoms): 2,614 s on 8 vCPUs (AMD EPYC).", "r²SCAN+rVV10 climbing elastic band in our DFT code, with a search for lower electronic states at its top, 15 runs (82 atoms): 1,003 to 4,679 s each on 16 vCPUs (AMD EPYC, Intel Xeon).", "single points in our DFT code, with searches for lower electronic states, by r²SCAN+rVV10, rev-vdW-DF2, RPBE, 5 runs (1 to 82 atoms): 75 to 2,229 s each on 16 vCPUs (AMD EPYC).", "HSE06+rVV10 single point in our DFT code, started from r²SCAN+rVV10's, with searches for lower electronic states, 4 runs (1 to 82 atoms): 18 to 96 s each on one H200.", "single points in our DFT code, with searches for lower electronic states, by r²SCAN+rVV10 (81 atoms): 229 s on 16 vCPUs (AMD EPYC).", "HSE06+rVV10 single point in our DFT code, started from r²SCAN+rVV10's, with searches for lower electronic states (81 atoms): 42 s on one H100.", "r²SCAN+rVV10 relaxation of the solid metal in our DFT code (2 atoms): 29 s on 8 vCPUs (AMD EPYC)."]}